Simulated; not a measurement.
{"formula": "Ru4Al3Si", "space_group": "R-3m", "property": "optical response and colour of a metal", "method": {"name": "r²SCAN", "program": "dft", "known_error": "In our tests on 21 metals, its reflectance near 633 nm missed the measured one by 4 percentage points in the median, but by 19 to 28 in copper, TiN and AuAl₂, and in an earlier test by 38 in VN."}, "notes": ["The spectrum is that of independent particles, without local fields or spin–orbit coupling. The free electrons' damping isn't calculated, but taken as 0.1 eV. The transitions between bands are smeared by 0.1 eV, and their lifetimes, which would smooth peaks and dips, are left out.", "A reflectance is a flat surface's at normal incidence, and the colour is that of its mirror reflection in daylight. They and ε are means over polarisations. The film is free-standing and has that mean ε, and the sunlight is AM1.5G. The sphere is far smaller than the wavelength, and a value for a range is a mean over photon energy. The dip is the lowest clear local minimum from 390 to 750 nm, and its place is only rough.", "The lowest plasmon is taken as the first energy at which ε₁ rises through zero with an ε₂ under 2, or under 5 if that zero is sharp. The strongest peak of energy loss can lie far higher."], "caution": "The crystal's structure or ground state is in some doubt; see the notes after the results.", "values": {"unscreened_plasma_energy_of_free_electrons_eV": 6.71, "least_unscreened_plasma_energy_over_polarisations_eV": 6.29, "polarisation_of_plasmon_and_onset": "none, as they are those of the mean ε", "lowest_plasmon_eV": 1.98, "interband_onset_eV": null, "width_of_clear_window_above_plasmon_eV": 0.0, "reflectance_percent": {"450 nm": 37, "550 nm": 24, "633 nm": 28, "650 nm": 38}, "permittivity_at_633_nm": {"ε1": -0.36, "ε2": 3.2}, "dip_in_reflectance": {"wavelength_nm": 590, "reflectance_percent": 20}, "interband_ε2": {"0.5 eV": 25, "0.75 eV": 6.8, "1 eV": 3.3, "1.25 eV": 2.1, "1.5 eV": 1.6, "2 eV": 2.8, "3 eV": 12, "5 eV": 6.9}, "plasmonic_quality_−ε1/ε2_at_633_nm": 0.11, "colour_CIELAB": {"L*": 57, "a*": 5, "b*": -16, "C*": 17}, "sunlight_absorbed_by_an_opaque_piece_percent": 36, "daylight_through_a_10_nm_film_percent": 60, "width_of_hyperbolic_range_eV": 0.0, "absorption_of_a_small_sphere_in_water_um2_per_um3": {"400 to 700 nm": 21, "700 to 1350 nm": 7.5}, "mean_interband_ε2_from_800_to_2500_nm": 5.5}, "structure": {"cell": {"a": 4.186, "c": 20.493}, "sites": [["Ru", "6c", 0, 0, 0.1279], ["Ru", "6c", 0, 0, 0.3778], ["Al", "3a", 0, 0, 0], ["Al", "6c", 0, 0, 0.2524], ["Si", "3b", 0, 0, 0.5]], "relaxed_in": "r²SCAN", "starting_structure": "a guess, made by putting other elements into another crystal's structure, and relaxing or resizing it with learned potentials"}, "ground_state": {"method": "r²SCAN", "program": "dft", "energy_above_hull_meV_per_atom": 0, "magnetic_order": "none"}, "notes_on_the_results": {"notes": ["The free electrons' plasma energy is 6.71 eV (6.9 across c and 6.3 along c). With the transitions between bands, the lowest plasmon lies at 1.98 eV, where the mean ε₁ rises through zero and ε₂, with the free electrons' part, is 3.3. With such a loss a zero counts only if its width is under a fifth of its energy, and this one's width is 0.34 eV. By axis, the lowest plasmons are: 1.98 eV across c and 1.97 eV along c.", "Up to 8 eV, the mean ε₂ of the transitions between bands has local peaks of 13 at 3.1 eV, 13 at 4.2 eV and 9.4 at 7.5 eV. It is already over 1 at 0.3 eV, the lowest energy that is looked at, so no onset is given. It is over 1 at the plasmon, so no clear window, in which it would stay under 1, opens there.", "Between 0.5 and 5 eV, a small sphere of it in water absorbs with its most prominent peak at 1.81 eV, where its cross-section for each volume is 73 μm² per μm³ and ε is −3.6 + 2.6i. The sphere's plasmon needs ε₁ near −3.5 and a small ε₂.", "From 5.33 eV to 5.40 eV, ε₁ is negative for one polarisation and positive for another, and that is the widest of several such stretches. But to count as hyperbolic it has to be larger in size than ε₂ in both, and no such range is 0.05 eV wide. Within that stretch it comes nearest at 5.36 eV, where ε is −0.17 + 4.9i across c and 0.10 + 5.4i along c.", "The remaining notes are on the crystal's structure and ground state.", "Learned potentials relaxed some other structures of this formula and put them higher, and DFT didn't calculate them, so one may still be lower."]}, "run_times": {"this_property": ["r²SCAN single point with independent-particle optics (8 atoms, 784 k-points, 94 bands, k·p interpolation between the k-points): 75 s on 4 vCPUs (AMD EPYC)."]}}